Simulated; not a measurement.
{"formula": "ScIrPdGa", "space_group": "F-43m", "property": "orbital make-up of the electronic states", "method": {"name": "r²SCAN, with Löwdin's projections of the states", "program": "our DFT code", "known_error": "In our tests on 61 crystals, our DFT code and VASP agreed within 0.05 eV on a centre and 1 point on a share nine times in ten, but another choice of orbitals often changes a share by 10 to 60% of itself, and typically moves a centre by 0.1 eV, or by 0.3 for an early metal's d and 0.7 for a metal's p."}, "notes": ["Our DFT code projects the states on free atoms' orbitals, made orthogonal by Löwdin's method, and our own script averages over energy, so counts and shares are approximate.", "A shell's centre is the mean energy of the middle 80% of its filled states, over all its element's atoms, and its marks are the means around their 10% and 90% points. Its count includes its share of the bonds, so a formally empty shell has one too.", "Energies are from the Fermi level, and states are counted down to −12 eV, or −17 for Sc 3d, Ga 4s and Ga 4p. A shell may have gaps between its marks, so its centre is a mean and needn't be a level. Weight in a distant band can pull a mark far out, and the centre too.", "Densities of states are of both spins, and are converged to about 5%, except beside narrow peaks and in dips. Those at the Fermi level are averaged over about 0.1 eV, so beside a steep edge they take in its tail.", "The rest of the states lies in shells that aren't named, such as most elements' outer s, or in no orbital, as between the atoms. Most metals' empty p shells aren't projected on, so their neighbours' counts and shares take in part of that weight.", "The d shell of Sc is wide enough to take in part of the neighbours' states, so its weight in the filled states and at the Fermi level can be too high.", "These states are calculated without spin–orbit coupling, which would split Ir 5d."], "values": {"filled_shells": {"Sc 3d": {"electrons_per_atom": 1.8, "centre_eV": -3.06, "lower_mark_eV": -6.0, "upper_mark_eV": -0.6}, "Ir 5d": {"electrons_per_atom": 8.1, "centre_eV": -2.87, "lower_mark_eV": -4.8, "upper_mark_eV": -1.5}, "Pd 4d": {"electrons_per_atom": 9.3, "centre_eV": -3.8, "lower_mark_eV": -5.2, "upper_mark_eV": -2.1}, "Ga 4s": {"electrons_per_atom": 1.2, "centre_eV": -7.42, "lower_mark_eV": -9.0, "upper_mark_eV": -2.1}, "Ga 4p": {"electrons_per_atom": 2.4, "centre_eV": -3.88, "lower_mark_eV": -6.0, "upper_mark_eV": -0.8}}, "states_at_the_fermi_level_per_eV_per_atom": 0.51, "mean_states_per_eV_per_atom_in_ranges_from_the_fermi_level": {"−1.5 to 0 eV": 0.37, "−0.3 to 0 eV": 0.54, "0 to 0.3 eV": 0.47, "0 to 1.5 eV": 0.48}, "shares_at_the_fermi_level_percent": {"Ir 5d": 27, "Sc 3d": 21, "Ga 4p": 19, "Pd 4d": 18, "Ga 4s": 2, "the rest": 13}, "states_at_the_fermi_level_per_eV_per_atom_of_its_element": {"Sc 3d": 0.44, "Ir 5d": 0.56, "Pd 4d": 0.37, "Ga 4s": 0.05, "Ga 4p": 0.38}}, "structure": {"cell": {"a": 6.28}, "sites": [["Sc", "4a", 0, 0, 0], ["Ir", "4c", 0.25, 0.25, 0.25], ["Pd", "4d", 0.75, 0.75, 0.75], ["Ga", "4b", 0.5, 0.5, 0.5]], "relaxed_in": "r²SCAN", "starting_structure": "a calculated one from the Alexandria database"}, "ground_state": {"method": "r²SCAN", "program": "our DFT code", "energy_above_hull_meV_per_atom": 40, "magnetic_order": "none"}, "notes_on_the_results": {"notes": ["Within 1.5 eV of the Fermi level the density of states, per eV and atom and averaged over about 0.1 eV, is highest (0.58) at −0.10 eV. Within 1.5 eV of the Fermi level it is lowest (0.15) at −0.80 eV."]}, "run_times": {"this_property": ["Our DFT code, r²SCAN single point with density of states (4 atoms, 10×10×10 k-mesh, 18×18×18 k-mesh for the density of states): 39 s on 4 vCPUs (Intel Xeon)."]}}